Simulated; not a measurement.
{"formula": "GeSbP", "space_group": "Pm", "property": "spin–orbit splittings at the band edges", "method": {"name": "r²SCAN with spin–orbit coupling", "program": "dft", "known_error": "In our tests on 11 semiconductors with no atom heavier than tellurium, r²SCAN's split-off energies were typically 5% under the measured ones (in Carrier and Wei, arXiv:cond-mat/0403409), while its gaps are usually too narrow, and its spin splittings have had only one test against measurement (Sakano et al., arXiv:1205.3005)."}, "notes": ["The bands, and so the gap, were made self-consistent with spin–orbit coupling, with no atom moved.", "Coordinates of k are in the reciprocal axes of the conventional cell."], "caution": "The crystal's structure or ground state is in some doubt; see the notes after the results.", "values": {"r²SCAN_gap_without_the_coupling_eV": 0.3, "r²SCAN_gap_with_the_coupling_eV": 0.24, "valence_top_at": "near k = (0.19, 0.03, 0.11)", "conduction_bottom_at": "near k = (0.12, 0, −0.02)", "valence_spin_splitting_meV": 53, "conduction_spin_splitting_meV": 10}, "structure": {"cell": {"a": 5.907, "b": 3.759, "c": 7.012, "beta": 101.31}, "sites": [["Ge", "1a", 0, 0, 0], ["Ge", "1b", 0.4553, 0.5, 0.8095], ["Sb", "1a", 0.1297, 0, 0.3887], ["Sb", "1b", 0.4925, 0.5, 0.4339], ["P", "1a", 0.5991, 0, 0.0004], ["P", "1b", 0.0549, 0.5, 0.8091]], "relaxed_in": "r²SCAN+rVV10", "starting_structure": "a calculated one from the Alexandria database"}, "ground_state": {"method": "r²SCAN+rVV10", "program": "dft", "energy_above_hull_meV_per_atom": 82, "magnetic_order": "none"}, "notes_on_the_results": {"notes": ["Without the coupling, neither edge is a threefold level that lies clear of the other bands, so no split-off energy is given.", "Spins at the valence edge: the band's two branches lie 53 meV apart. The edge is a valley away from the k-points at which time reversal makes them meet, so it has no linear coefficient. Of such points the band comes nearest to the edge at the zone-boundary point k = (0.5, 0, 0), 55 meV lower, near which its branches part by 2αk, with α of 1.07 eV Å along [0 1 0] and next to nothing across it.", "Spins at the conduction edge: the band's two branches lie 10 meV apart. The edge lies 0.133 Å⁻¹ from Γ, where time reversal makes them meet, and 14 meV lower than the band there. That is more than the splitting, so the edge has been moved by something else, and no linear coefficient describes it. Close to Γ the band's branches part by 2αk, with α of 0.14 eV Å along [1 0 −3], 0.06 along [0 1 0], and next to nothing at right angles to both, which doesn't count as the edge's.", "The remaining notes are on the crystal's structure and ground state.", "In r²SCAN+rVV10, a gap as narrow as this crystal's is often half the real one, or less."]}, "run_times": {"this_property": ["r²SCAN single point, 2 runs (6 atoms): 7 s (60 k-points) and 13 s (252 k-points) on 4 vCPUs (AMD EPYC).", "r²SCAN single point with band energies (6 atoms, 144 k-points, bands at 229 k-points): 9 s on 16 vCPUs (AMD EPYC).", "r²SCAN single point with band energies, 4 runs (6 atoms, 144 k-points): from 10 s (bands at 10 k-points) to 13 s (bands at 36 k-points) on 4 vCPUs (AMD EPYC), summing to 44 s.", "r²SCAN+SOC single point with band energies (6 atoms, 100 k-points, with a search for the band edges over many further k-points): 27 s on 16 vCPUs (AMD EPYC).", "Together these used 14 vCPU-minutes."]}}